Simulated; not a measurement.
{"formula": "Ra2SrF6", "space_group": "Immm", "property": "refractive index and optical absorption", "method": {"name": "r²SCAN by independent particles, moved to HSE06's gap, without excitons, local fields, phonons or spin–orbit coupling", "program": "dft", "known_error": "In our tests on 54 crystals with direct gaps over 1.2 eV, it missed the refractive index measured below the gap by 3% on average, while Abbe numbers were about a quarter too high, and absorption near the edge was often only half the measured."}, "notes": ["The onsets rest on HSE06's gap, which is too narrow in such halides, and leave out excitons, which lower a real edge and so take back part of that error. In our tests on five, that gap lay from 1.5 eV under the measured edge of absorption to 0.3 above it.", "The remaining notes are on the crystal's structure and ground state.", "Nearly all the compounds of Ra from which the hull is built are copies of like elements' compounds, so a missing competing phase is likelier than usual.", "The gap of a halide in r²SCAN is typically 25 to 35% too narrow, by our tests.", "With spin–orbit coupling a gap in r²SCAN is usually too narrow, so it needn't be nearer the real one than the gap without."], "caution": "Some of these results are doubtful; see the notes after them.", "values": {"refractive_index_at_long_wavelengths": 1.51, "electronic_permittivity": 2.28, "refractive_index_at_589_nm": 1.52, "birefringence_at_long_wavelengths": 0.001, "birefringence_at_589_nm": 0.002, "abbe_number": 94, "onset_of_direct_absorption_at_1_per_μm_eV": 8.24, "onset_above_band_gap_eV": 0.26, "onset_of_direct_absorption_at_10_per_μm_eV": 8.91, "direct_absorption_at_589_nm_per_μm": 0, "efficiency_of_an_ideal_solar_cell_0.5_μm_thick_by_direct_absorption_percent": 0.0}, "structure": {"cell": {"a": 4.375, "b": 6.227, "c": 13.073}, "sites": [["Ra", "4i", 0, 0, 0.3361], ["Sr", "2a", 0, 0, 0], ["F", "4h", 0, 0.2732, 0.5], ["F", "8l", 0, 0.2375, 0.1569]], "relaxed_in": "r²SCAN", "starting_structure": "a guess, made by putting other elements into another crystal's structure, with its cell estimated from like compounds, by learned potentials and a fit to DFT's volumes"}, "ground_state": {"method": "r²SCAN", "program": "dft", "energy_above_hull_meV_per_atom": 23, "magnetic_order": "none"}, "notes_on_the_results": {"notes": ["Every transition is moved up by 1.32 eV, which makes the least direct gap 8.01 eV, as in HSE06. The band gap in HSE06 is 7.98 eV, and without phonons nothing is absorbed between the two.", "The transition across r²SCAN's least direct gap, at Γ, is forbidden or nearly so: its Kane energy 2|p|²/m is under 0.01 eV. The first transition at that point whose mean Kane energy is 1 eV or more lies 0.16 eV higher.", "Some polarisation reaches 1 per μm at 8.19 eV, and at 8.28 eV all of them do, a spread of 0.10 eV. By axis, it is first reached at 8.28 eV along a, 8.19 eV along b and 8.25 eV along c.", "Up to 15 eV, the mean ε₂, smoothed by 0.1 eV, has peaks of 1.1 at 10.9 eV and 3.5 at 12.3 eV.", "Spin–orbit coupling, which is left out, narrows the least direct gap by 0.16 eV, and may move the onsets by as much."]}, "run_times": {"this_property": ["HSE06 single point with band energies (9 atoms, 36 k-points, bands at 5 k-points): 13 s on 16 vCPUs (Intel Xeon).", "r²SCAN single point with independent-particle optics, 2 runs (9 atoms, 120 k-points): 17 s (1 k-point for the optics, 41 empty bands) and 5.8 min (56 empty bands, k·p interpolation between the k-points) on 4 vCPUs (Intel Xeon).", "Together these used 28 vCPU-minutes."]}}